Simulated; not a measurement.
{"formula": "Ba2Y(CO3)2F3", "space_group": "Pbcn", "property": "point defect", "of": {"defect": "O on F's site", "site": ["F", "8d", 0.0941, 0.1504, 0.578]}, "method": {"name": "HSE06 supercell at one k-point, with the atoms held where r²SCAN left them after a search in PBEsol, and corrected for its size", "program": "VASP 6.6.1, with our DFT code for the band gap and the permittivities, and pydefect 0.10.1 for the correction", "known_error": "This sort of defect wasn't checked systematically, but donors' levels deeper than 0.1 eV were 0.3 eV from measured ones on average, and anion vacancies' 0.5 eV."}, "notes": ["The remaining notes are on the crystal's structure and ground state.", "The gap in r²SCAN is typically 20 to 30% too narrow, by our tests."], "caution": "Some of these results are doubtful; see the notes after them.", "structure": {"cell": {"a": 9.467, "b": 6.96, "c": 11.805}, "sites": [["Ba", "8d", 0.1203, 0.2382, 0.0711], ["Y", "4c", 0, 0.7726, 0.25], ["C", "8d", 0.1943, 0.4795, 0.3204], ["O", "8d", 0.0894, 0.4797, 0.8862], ["O", "8d", 0.1876, 0.4562, 0.7176], ["O", "8d", 0.202, 0.1197, 0.8552], ["F", "4c", 0, 0.1003, 0.25], ["F", "8d", 0.0941, 0.1504, 0.578]], "relaxed_in": "r²SCAN", "starting_structure": "a measured one from the Crystallography Open Database"}, "values": {"stable_charges": null, "transition_levels": null}, "ground_state": {"method": "r²SCAN", "program": "our DFT code", "energy_above_hull_meV_per_atom": 0, "magnetic_order": "none"}, "notes_on_the_results": {"notes": ["Charges from +1 to −1 were calculated, in a supercell of 112 atoms whose images lie 11.7 Å apart. There, at one mean-value k-point, away from Γ, VASP relaxed 13 defect structures with PBEsol, and then, with r²SCAN, the best at each charge that the defect held. A relaxation stops, often at its first step in the second functional, once it is predicted to gain under 4 meV more in the first or 8 meV in the second, and that gain is counted. One that runs out of steps may have up to 50 meV left. The size correction (after Kumagai and Oba) uses a static permittivity of 7.8 to 9.8 by axis. Of two sites it is on the one that is lowest at a charge of −1, by 0.40 eV in PBEsol. Its other charges were started only there, and on another site its levels may differ.", "VASP then ran HSE06 on three of the defect's structures and on the perfect cell, with the atoms held. Those are the states that were stable in r²SCAN or might become so, and the hybrid hasn't tested any other charge. The valence-band top is the perfect cell's highest level, moved by r²SCAN's step from its k-point to the true top, and the gap of 7.4 eV is HSE06's by our DFT code.", "Its levels in HSE06 aren't settled, since not every run finished soundly.", "Counting from the valence-band top, the study from r²SCAN's energies, in the same gap, has (0/−1) at 2.11 eV.", "These further numbers aren't settled. By HSE06's own states, at 0 and −1, (0/−1) lies 2.14 eV above the valence-band top."]}, "run_times": {"this_property": ["Our DFT code, r²SCAN single point (56 atoms, 12 k-points): 17 s on 4 vCPUs (AMD EPYC 9R45).", "Our DFT code, HSE06 single point with band energies (56 atoms, 8 k-points, bands at 5 k-points): 6.5 min on 32 vCPUs (AMD EPYC).", "Our DFT code, r²SCAN single point with band energies (56 atoms, 45 k-points, bands at 4 k-points): 25 s on 16 vCPUs (AMD EPYC).", "Our DFT code, r²SCAN DFPT Γ-point phonons, permittivity and Born charges with their ground state (56 atoms, 12 k-points, further k-points of its own for the field's response): 4.3 min on 16 vCPUs (AMD EPYC).", "pydefect, finite-size charge corrections, 14 runs: 2 to 7 s each on 4 vCPUs (AMD EPYC), summing to 41 s.", "Its runs, timed or not, include those on the perfect crystal, and the semilocal search for the defect's structures."]}}